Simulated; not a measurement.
{"formula": "Cs3La(N3)6", "space_group": "P-1", "property": "band gap under pressure", "method": {"name": "r²SCAN, from cells of slightly less and more volume with the shape and atoms relaxed, at 0 K", "program": "dft", "known_error": "In our tests of r²SCAN on nine mostly stiff crystals without moments, the gap's dE/d ln V was on average 1.0 eV from the measured one and its dE/dP 7 meV per GPa, though a soft crystal's error per GPa can be many times that."}, "notes": ["The remaining notes are on the crystal's structure and ground state.", "r²SCAN makes azides too stable beside N₂. So an azide can seem stable though the real one would release energy by giving off N₂.", "The gap in r²SCAN is typically 20 to 30% too narrow, by our tests."], "structure": {"cell": {"a": 9.359, "b": 9.446, "c": 10.17, "alpha": 99.76, "beta": 110, "gamma": 102.03}, "sites": [["Cs", "2i", 0.186, 0.4104, 0.1666], ["Cs", "2i", 0.2315, 0.9661, 0.3871], ["Cs", "2i", 0.2756, 0.5987, 0.6345], ["La", "2i", 0.318, 0.1094, 0.8789], ["N", "1a", 0, 0, 0], ["N", "1e", 0.5, 0.5, 0], ["N", "2i", 0.0029, 0.8202, 0.6167], ["N", "2i", 0.0154, 0.6055, 0.323], ["N", "2i", 0.0563, 0.3335, 0.7552], ["N", "2i", 0.0523, 0.9744, 0.9119], ["N", "2i", 0.1069, 0.2795, 0.4068], ["N", "2i", 0.1133, 0.9228, 0.6396], ["N", "2i", 0.1237, 0.269, 0.8338], ["N", "2i", 0.1991, 0.7056, 0.0365], ["N", "2i", 0.28, 0.7821, 0.9968], ["N", "2i", 0.3646, 0.8606, 0.9566], ["N", "2i", 0.3597, 0.1474, 0.1629], ["N", "2i", 0.3882, 0.2685, 0.7141], ["N", "2i", 0.4475, 0.0838, 0.2206], ["N", "2i", 0.4651, 0.9796, 0.7208], ["N", "2i", 0.4584, 0.7121, 0.4265], ["N", "2i", 0.4661, 0.2779, 0.6444], ["N", "2i", 0.4764, 0.3914, 0.0397]], "relaxed_in": "r²SCAN", "starting_structure": "a measured one from the Crystallography Open Database"}, "values": {"gap_slope_with_pressure_meV_per_GPa": 60.3, "gap_slope_with_log_volume_eV": -1.32, "least_direct_gap_slope_with_log_volume_eV": -1.59, "hydrostatic_bulk_modulus_GPa": 21.9}, "ground_state": {"method": "r²SCAN", "program": "dft", "energy_above_hull_meV_per_atom": 90, "band_gap_eV": 4.07, "magnetic_order": "none"}, "notes_on_the_results": {"notes": ["With 2% less and more volume (steps of 0.02 in ln V), and the shape and atoms relaxed, the pressure changes by +0.47 and −0.41 GPa, which is a bulk modulus of 21.9 GPa. Each 1% of volume changes a by 0.30%, b by 0.29% and c by 0.35%, and the angles too.", "The r²SCAN gap changes by +25 meV when squeezed and by −28 meV when stretched, so dE/d ln V is −1.32 eV and dE/dP is 60.3 meV per GPa.", "The least direct gap changes by +30 meV when squeezed and by −33 meV when stretched, so its dE/d ln V is −1.59 eV and its dE/dP is 72.8 meV per GPa."]}, "run_times": {"this_property": ["r²SCAN relaxation in a fixed cell, 9 runs (44 atoms, 48 k-points): from 92 s (3 steps) to 4.3 min (8 steps) on 16 vCPUs (Intel Xeon), summing to 24 min.", "r²SCAN single point with band energies, 3 runs (44 atoms, 18 k-points): from 68 s (bands at 72 k-points) to 80 s (bands at 67 k-points) on 16 vCPUs (Intel Xeon), summing to 3.7 min.", "Together these used 7.3 vCPU-hours."]}}